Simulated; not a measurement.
{"formula": "TlAgIrF6", "space_group": "C2", "property": "relaxed structure and formation energy", "method": {"name": "r²SCAN", "program": "The DFT code, and the DFT code for spin–orbit coupling, in r²SCAN's locally collinear form", "known_error": "On oxides and halides in our tests, it missed measured formation enthalpies by 0.07 eV per atom and volumes by 1% on average. Its competing phases and elements may have used any of our builds. Put on one zero, their energies agreed within 0.13 meV per atom in nine of ten, but about one magnetic run in fifty ended in another state."}, "notes": ["A learned potential took the relaxation's first steps, and DFT finished it. No distortion of lower symmetry was looked for, except any that an order of spins or orbitals brings, so the crystal may be unstable against one.", "The values with spin–orbit coupling rest on a further run, with no atom moved and the spins started along c. All the others leave it out.", "The hull is built from a list of measured and predicted phases of these elements, in the same method. Most of those were relaxed by a learned potential and then loosely by DFT, which in a few left the potential's cell as it was.", "In our tests the cohesive energies of 22 transition metals missed by 0.4 eV per atom on average, and a compound carries its elements' errors in proportion.", "Without spin–orbit coupling, which lowers free atoms of Tl, Pb, Bi and Po, the cohesive energy is too high.", "A label such as F1 counts that element's sites, in the structure's order.", "The formation energy is relative to hcp Tl, fcc Ag, fcc Ir and F₂ molecules.", "Our list of phases has no other structure of this formula, so none was compared.", "The magnetic orders were compared without spin–orbit coupling, which is strong on Ir, and can change which is lowest.", "r²SCAN can choose the wrong magnetic order, or give one to a crystal that really has none."], "caution": "Some of these results are doubtful; see the notes after them.", "values": {"formation_energy_eV_per_atom": -1.669, "energy_above_hull_meV_per_atom": 24, "cohesive_energy_eV_per_atom": 3.6, "band_gap_eV": 0.46, "gap_is_direct": false, "least_direct_gap_eV": 0.54, "density_g_per_cm3": 6.14, "volume_Å3_per_atom": 18.59, "magnetic_order": "ferromagnetic", "kind_of_order_is_decided_in_this_method": false, "net_moment_μB_per_formula_unit": 1.0, "formation_energy_with_spin_orbit_eV_per_atom": -1.678, "band_gap_with_spin_orbit_eV": 0.61, "dimensions_of_bonding": 3, "is_polar": true, "nearest_neighbours_Å": {"Ir–F": 1.93, "Ag–F": 2.4, "Tl–F": 2.71}, "neighbours": {"Tl": "6 F (2 at 2.71 and 4 at 2.79 Å) [TlF₆ octahedron, angles 80 to 106°]", "Ag": "6 F (2 at 2.40, 2 at 2.47 and 2 at 2.49 Å)", "Ir": "6 F (4 at 1.93 and 2 at 1.99 Å) [IrF₆ octahedron, angles 85 to 94°]", "F1": "1 Ir at 1.93 Å, 1 Ag at 2.49 Å and 1 Tl at 2.79 Å", "F2": "1 Ir at 1.93 Å, 1 Ag at 2.47 Å (Ir–F–Ag 104°) and 1 Tl at 2.79 Å", "F3": "1 Ir at 1.99 Å, 1 Ag at 2.40 Å (Ir–F–Ag 104°) and 1 Tl at 2.71 Å"}, "shortest_distances_of_other_pairs_Å": {"Ag–Ir": 3.47}, "lowest_mixture_of_other_formulas": [{"formula": "Ag2IrF6", "space_group": "P4_2/mnm", "share_of_atoms": 0.5, "formation_energy_eV_per_atom": -1.488, "structure_is_from": "OQMD"}, {"formula": "Tl2IrF6", "space_group": "P-3m1", "share_of_atoms": 0.5, "formation_energy_eV_per_atom": -1.897, "structure_is_from": "OQMD"}], "energy_above_that_mixture_meV_per_atom": 24}, "structure": {"cell": {"a": 6.267, "b": 10.039, "c": 5.319, "beta": 90.91}, "sites": [["Tl", "2a", 0, 0, 0], ["Ag", "2b", 0, 0.692, 0.5], ["Ir", "2b", 0, 0.3415, 0.5], ["F", "4c", 0.1371, 0.4815, 0.6919], ["F", "4c", 0.1454, 0.2064, 0.6956], ["F", "4c", 0.2444, 0.8379, 0.7157]], "relaxed_in": "r²SCAN", "before_relaxation": {"source": "a calculated one from the Alexandria database", "space_group": "P312", "cell": {"a": 6.162, "c": 5.284}, "sites": [["Tl", "1a", 0, 0, 0], ["Ag", "1d", "1/3", "2/3", 0.5], ["Ir", "1f", "2/3", "1/3", 0.5], ["F", "6l", 0.4013, 0.0602, 0.7028]]}}, "notes_on_the_results": {"notes": ["The crystal's relaxation began in space group P312 with 9 atoms in the primitive cell, and didn't keep that symmetry.", "Through its 6 F, Tl shares corners with 6 Ag and 6 Ir. Through its 6 F, Ag shares edges with 3 Ir, and corners with 6 Tl. Through its 6 F, Ir shares edges with 3 Ag, and corners with 6 Tl.", "The magnetic order is undecided, since the lowest states are too close to rank with confidence.", "The starting structure's symmetry leaves electrons in a partly filled degenerate level, so strains that split it were tried too, and led to this state.", "The band gap is indirect, from a point near k = (0.67, 0, 0.23) to the zone-boundary point k = (0, 0, 0.5). Both edges of the gap belong to the minority spin. The least direct gap within one spin lies at a point near k = (0.54, 0.03, 0.09). Here k is in the reciprocal axes of the conventional cell.", "Spin–orbit coupling changes the gap by at most a third, and on average narrows the direct gaps by under a third of the least one, so the bands are taken not to be inverted by it.", "Without a U, the gap in r²SCAN of a compound with moments on an open d shell can be several times too narrow.", "Spin–orbit coupling takes its largest spin moment from 0.51 to 0.05 μB.", "The two runs' gaps are 0.61 eV with the coupling and 0.49 eV without it. The gap with the coupling is given as it stands, so its difference from the ground state's own gap includes the change of PAW data. The spins' common axis was held where it started, and another may be lower in energy.", "With spin–orbit coupling, Ir's spin density can point many ways within each atom, and r²SCAN has no unique form for that. The run with it takes the locally collinear form, which follows the spin's direction at each point. The gap and Ir's spin can depend strongly on that choice, and on the code. The projected form, which is the DFT code's default and takes only the spin along one axis, tends to give narrower gaps, and the multicollinear form wider ones. None is known to be the most accurate. We haven't tested this form's energies or densities of states against another code."]}, "run_times": {"relaxation_and_ground_state": ["The learned potential PET-MAD, first guess at the structure, which DFT may not use (9 atoms): 11 s on 4 vCPUs (AMD EPYC).", "r²SCAN single point, 7 runs (spin-polarised): from 20 s (9 atoms, 80 k-points, light settings) to 42 s (18 atoms, 75 k-points, light settings) on 4 vCPUs (Intel Xeon), summing to 3.6 min.", "r²SCAN relaxation, 2 runs (9 atoms, spin-polarised): 30 s (640 k-points, 2 steps) and 2.9 min (7×7×7 k-mesh, 8 steps) on 16 vCPUs.", "r²SCAN single point, 10 runs (light settings): from 12 s (9 atoms, 150 k-points) to 32 s (9 atoms, 96 k-points, spin-polarised) on 4 vCPUs (Intel Xeon), summing to 4.2 min.", "r²SCAN single point, 10 runs (spin-polarised): from 10 s (18 atoms, 48 k-points, light settings) to 44 s (18 atoms, 120 k-points) on 16 vCPUs (Intel Xeon), summing to 3.4 min.", "r²SCAN relaxation, 5 runs (spin-polarised): from 35 s (18 atoms, 126 k-points, 2 steps) to 90 s (18 atoms, 60 k-points, 20 steps) on 16 vCPUs, summing to 5.0 min.", "r²SCAN single point with band energies, 2 runs (9 atoms, 240 k-points, spin-polarised): 36 s (bands at 65 k-points) and 44 s (bands at 215 k-points) on 16 vCPUs (Intel Xeon).", "r²SCAN single point with band energies (9 atoms, 72 k-points, bands at 18 k-points, spin-polarised): 1.8 min on 4 vCPUs (Intel Xeon).", "r²SCAN+SOC single point with band energies (9 atoms, 72 k-points, bands at 18 k-points, with a search for the band edges over many further k-points): 2.4 min on 4 vCPUs (Intel Xeon).", "Together these used 4.3 vCPU-hours."]}}